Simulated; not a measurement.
{"formula": "Ra4CoRe2O12", "space_group": "R-3m", "property": "relaxed structure and formation energy", "method": {"name": "r²SCAN+U (U = 2.3 eV on Co)", "program": "dft", "known_error": "On oxides and halides with a U in our tests, it missed measured formation enthalpies by 0.03 eV per atom and volumes by 1% on average."}, "notes": ["DFT took every step of the relaxation. No distortion of lower symmetry was looked for, except any that an order of spins or orbitals brings, so the crystal may be unstable against one.", "The values with spin–orbit coupling rest on a further run, with no atom moved and the spins started along c. All the others leave it out.", "The hull is built from a list of measured and predicted phases of these elements, in the same method. Most of those were relaxed by a learned potential and then loosely by DFT, which in a few left the potential's cell as it was.", "The energies of the metals with a U, and of O₂, F₂ and Cl₂, each have a shift that is fitted to measured formation enthalpies.", "A label such as Ra1 counts that element's sites, in the structure's order.", "The formation energy is relative to bcc Ra, Co's fitted energy, hcp Re and O₂'s fitted energy.", "Our list of phases has no other structure of this formula, so none was compared.", "Nearly all the compounds of Ra from which the hull is built are copies of like elements' compounds, so a missing competing phase is likelier than usual.", "Radium has no stable isotope, so this crystal is radioactive.", "In our tests on oxides, the gap in r²SCAN with a U missed measured ones by 0.5 eV on average, and was about as often too wide as too narrow.", "r²SCAN+U can choose the wrong magnetic order, or give one to a crystal that really has none."], "caution": "Some of these results are doubtful; see the notes after them.", "structure": {"cell": {"a": 5.818, "c": 28.392}, "sites": [["Ra", "6c", 0, 0, 0.1308], ["Ra", "6c", 0, 0, 0.2919], ["Co", "3a", 0, 0, 0], ["Re", "6c", 0, 0, 0.4182], ["O", "18h", 0.1529, 0.8471, 0.4528], ["O", "18h", 0.1556, 0.8444, 0.6229]], "relaxed_in": "r²SCAN+U (U = 2.3 eV on Co)", "before_relaxation": {"source": "a guess, made by putting other elements into another crystal's structure, with its cell estimated from like compounds, by learned potentials and a fit to DFT's volumes", "space_group": "R-3m", "cell": {"a": 5.812, "c": 28.329}, "sites": [["Ra", "6c", 0, 0, 0.1304], ["Ra", "6c", 0, 0, 0.2922], ["Co", "3a", 0, 0, 0], ["Re", "6c", 0, 0, 0.419], ["O", "18h", 0.1574, 0.8426, 0.4542], ["O", "18h", 0.1588, 0.8412, 0.6234]]}}, "values": {"formation_energy_eV_per_atom": -2.488, "energy_above_hull_meV_per_atom": 0, "band_gap_eV": 2.04, "gap_is_direct": true, "least_direct_gap_eV": 2.04, "density_g_per_cm3": 9.14, "volume_Å3_per_atom": 14.6, "magnetic_order": "ferromagnetic", "kind_of_order_is_decided_in_this_method": false, "net_moment_μB_per_formula_unit": 3.0, "formation_energy_with_spin_orbit_eV_per_atom": -2.48, "band_gap_with_spin_orbit_eV": 2.01, "dimensions_of_bonding": 3, "is_polar": false, "nearest_neighbours_Å": {"Re–O": 1.83, "Co–O": 2.18, "Ra–O": 2.87}, "neighbours": {"Ra1": "12 O (6 at 2.93, 3 at 2.98 and 3 at 3.05 Å) [RaO₁₂ anticuboctahedron]", "Ra2": "12 O (3 at 2.87, 3 at 2.88 and 6 at 2.91 Å) [RaO₁₂ cuboctahedron]", "Co": "6 O at 2.18 Å [CoO₆ octahedron]", "Re": "6 O (3 at 1.83 and 3 at 1.95 Å) [ReO₆ octahedron]", "O1": "1 Re at 1.83 Å and 4 Ra (1 at 2.87, 2 at 2.93 and 1 at 2.98 Å)", "O2": "1 Re at 1.95 Å, 1 Co at 2.18 Å (Re–O–Co 178°) and 4 Ra (1 at 2.88, 2 at 2.91 and 1 at 3.05 Å)"}, "shortest_distances_of_other_pairs_Å": {"Ra–Co": 3.56, "Ra–Re": 3.58, "Ra–Ra": 3.93}, "lowest_mixture_of_other_formulas": [{"formula": "Ra5Re3O16", "space_group": "P6_3cm", "share_of_atoms": 0.459, "formation_energy_eV_per_atom": -2.516, "structure_is_by_analogy": true}, {"formula": "Ra16Re6O37", "space_group": "C2/m", "share_of_atoms": 0.282, "formation_energy_eV_per_atom": -2.638, "structure_is_by_analogy": true}, {"formula": "Ra2CoReO6", "space_group": "Fm-3m", "share_of_atoms": 0.191, "formation_energy_eV_per_atom": -2.332, "structure_is_by_analogy": true}, {"formula": "CoO", "space_group": "P6_3mc", "share_of_atoms": 0.067, "formation_energy_eV_per_atom": -1.233, "structure_is_from": "the Materials Project"}], "energy_above_that_mixture_meV_per_atom": -58}, "notes_on_the_results": {"notes": ["The lowest orders that were compared lie within 1 meV per magnetic atom of each other, so in this method the crystal would order only below about 10 K, if at all, unless other pairs of spins couple more strongly.", "Through its 12 O, Ra1 shares faces with 7 Ra, 1 Co and 3 Re, and corners with 9 Ra and 3 Re. Through its 12 O, Ra2 shares faces with 7 Ra, 3 Co and 4 Re, and corners with 9 Ra. Through its 6 O, Co shares faces with 8 Ra, and corners with 6 Re. Through its 6 O, Re shares faces with 7 Ra, and corners with 3 Ra and 3 Co.", "The CoO in the mixture lies 4 meV per atom below its usual form, which is in space group Fm-3m (COD 1533087).", "The relaxed crystal is itself among the listed phases, one built by analogy with a form of Ba₄CoRe₂O₁₂.", "The magnetic order is undecided, since the lowest states are too close to rank with confidence.", "Occupations of the d shells' natural orbitals, out of 1 for each spin, with U = 2.3 eV on Co: Co, majority 1.00 × 3, 0.99 × 2 and minority 0.99 × 2, 0.10 × 2, 0.05.", "The electrons with a U may settle in several states, and this is the lowest that a search found in this cell.", "The band gap is direct, at a point near k = (0, 0.5, 0.06). Both edges of the gap belong to the minority spin. The valence bands are as high at the zone-boundary point k = (0.5, 0, 0.5), to within 0.01 eV. Here k is in the reciprocal axes of the conventional cell."]}, "run_times": {"relaxation_and_ground_state": ["r²SCAN+U single point, 9 runs: from 20 s (19 atoms, 25 k-points, light settings) to 76 s (38 atoms, 16 k-points, spin-polarised, light settings) on 4 vCPUs (Intel Xeon), summing to 6.5 min.", "r²SCAN+U single point, 4 runs (spin-polarised): from 31 s (38 atoms, 18 k-points, light settings) to 56 s (38 atoms, 98 k-points) on 16 vCPUs (Intel Xeon), summing to 2.9 min.", "r²SCAN+U search for the lowest filling of the orbitals, 2 runs (19 atoms, 16 k-points, spin-polarised, light settings): 16 s to 2.0 min each on 4 vCPUs (Intel Xeon).", "r²SCAN+U relaxation (19 atoms, 32 k-points, spin-polarised, 8 steps): 55 s on 16 vCPUs (Intel Xeon).", "r²SCAN+U single point with band energies, 3 runs (19 atoms, 196 k-points, spin-polarised): from 39 s (bands at 22 k-points) to 49 s (bands at 41 k-points) on 16 vCPUs (Intel Xeon), summing to 2.1 min.", "r²SCAN+U single point with band energies (19 atoms, 25 k-points, bands at 14 k-points, spin-polarised): 57 s on 4 vCPUs (Intel Xeon).", "r²SCAN+U+SOC single point with band energies (19 atoms, 25 k-points, bands at 14 k-points): 2.2 min on 16 vCPUs (Intel Xeon).", "Together these used 2.8 vCPU-hours."]}}